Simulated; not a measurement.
{"step": "RuCp2* → Ru(cyclo[CCHCHCHCH])(Cp)* + H*", "covered_by": "H*, 26 in the cell, or 16.1 a nm²", "abbreviations": {"Cp": "cyclopentadienyl, C5H5"}, "face": "RuAl(100)", "about": "Part of a network of reactions for the thermal atomic layer deposition of RuAl on itself. The slab was cut from the crystal at rev-vdW-DF2's lattice (a = 2.993 Å), and is 8.8 Å thick, with its lowest 57% of atoms held and Al outermost. In rev-vdW-DF2 it had the lowest surface energy of 8 endings of 5 low-index faces that aren't polar, each in its smallest cell, at chemical potentials midway between those of the film's equilibria with its two neighbouring solids. In rev-vdW-DF2's tests of this slab with Cl, CO and an adatom, a finer k-mesh than the energies' moved an energy of adsorption by up to 0.02 eV (0.9%), a wider cell (where the site was the same) by 0.02 eV (0.9%), and more held layers by 0.02 eV (1.2%), where the percentages are of those energies' mean size.", "method": "Plane-wave PAW DFT in our DFT code. rev-vdW-DF2 made the structures and vibrations, from starts that learned potentials proposed, and r²SCAN+rVV10, optB88-vdW and RPBE are single points on those structures. optB88-vdW is close kin to rev-vdW-DF2, so their agreement shows little. RPBE has no dispersion, so it binds large fragments too weakly, to the slab and to each other. A star marks what is adsorbed. Energies are electronic, with no zero-point energy unless they say so. PET-MAD ran with D3 dispersion. The slab is Al72Ru54, with its lowest 72 atoms held, in a cell of 1.61 nm² by 30 Å, with a dipole correction. Its k-mesh is 2×2 shifted for structures and 3×3 for energies, which are extrapolated from a Gaussian smearing of 0.2 eV. Each energy had a search for lower electronic states. rev-vdW-DF2's also tested for a magnet, and the other methods have spin only where it found one. In a bond or a structure the slab's atoms are marked (s) and the layer's (l), and z is from the slab's highest atom under the layer alone. Atoms count as bonded within 1.22 times the sum of their covalent radii plus 0.1 Å, and hollows of different stacking aren't told apart. Wavenumbers are with the slab held still, so by the reduced mass the stretch of a bond to one of its atoms is too low, by up to about half where that atom is much the lighter. The layer is held still too, so the stretch of a heavy atom's bond to one of its light atoms can be several times too low. The layer's copies are spectators, and whatever the equation names is added to them. Every structure has that same count, which stay whole on the slab but are arranged anew, and its energy is taken against the layer alone, as its own search arranged it, which needn't be the lowest way. What is added can squeeze the spectators into the rest of a small cell, which can cost more than on a wide face at this coverage. Only a metal atom that is added, bare or in a complex, may bond to spectators, and not if one of its ligands is their like. Any other bond to one counts as another species, and so as another step. Whether such a layer would form, or last at a process's temperature, isn't tested here. Each reactant and product is at its lowest found, in a cell of its own with the whole layer. But RuCp2* was sought by landing the free molecule, so a lower form may lie behind a barrier. A path may pass through such a form, and the values still count from the given one.", "the_layer_alone_in_rev-vdW-DF2": {"copies_by_their_bonds": {"H to 1 Ru": 15, "H to 1 Al": 11}}, "search": "The learned potential PET-MAD began 18 scans and 40 guesses with the bonds half made, tried tops in 112 further arrangements of the spectators, and refined the lowest. DFT tried 3 of its lowest paths, and a lower one may exist. Moves between sites, of the spectators too, are taken to be faster than the step.", "known_errors": ["Against 15 barriers of small molecules on Ru, Rh, Ir and NiAl, derived from measurements (three are those of functionals that match molecular beams, one of them RPBE), the mean absolute error was 0.41 eV (46% of the mean size) in rev-vdW-DF2, 0.50 (55%) in r²SCAN+rVV10, 0.35 (39%) in optB88-vdW and 0.16 (18%) in RPBE. On average rev-vdW-DF2 put the 7 from the gas 0.56 eV (77%) too low, the 5 splittings on the surface 0.29 eV (31%) too low and the 3 recombinations 0.28 eV (22%) too high. In rev-vdW-DF2, 29 differences between them of over 0.2 eV (0.87 on average) were 58% off, and 86% had the right sign. So rev-vdW-DF2 missed our pass mark (0.2 eV and 25%, with differences under 50% off and 85% right in sign). RPBE met it. Trends between faces are barely tested. No measured case had a halogen, a precursor or a large ligand, or was on Mo or a silicide.", "In all 26 whole reactions that were checked against tabulated enthalpies (of metal halides, carbonyls and RuO₄), all four methods put the way from the gaseous precursor to the film too far uphill, by a mean 1.6 to 1.9 eV a molecule (47% to 57% of the mean size). Their spread doesn't show this error, and how it's shared among the steps is unknown.", "That check is of clean faces. Among spectators only two values were checked, water's binding among O on Ru and CO's barrier to burning among O on Rh (with 0.44 of a layer, against the measured 0.5), and the mean absolute error was 0.18 eV (20% of the mean size) in rev-vdW-DF2, 0.33 (37%) in r²SCAN+rVV10, 0.18 (21%) in optB88-vdW and 0.27 (30%) in RPBE. These are too few for a pass.", "A lower arrangement may exist. A fragment that is no step's reactant has seldom had such a start.", "Of 161 random states and tops on covered faces, a search twice as long from another seed found one lower by over 0.1 eV for 29 (18%), by 1.12 eV at most, and only a higher one for 25. It found one for 1 of the 2 that had none.", "In 14 random cases with no spin in the narrower cells, VASP's r²SCAN+rVV10 gave the saddles' heights over their two ends within 0.008 eV of this program's on average (1.0% of their mean size), and 0.04 eV at worst."], "outcome": "The top is a saddle that was converged on DFT's forces, with a negative curvature along its mode. DFT relaxations from its two sides gave the structures before and after it. Those could stop at 0.05 eV/Å, so either may be a shelf and no true minimum.", "top_above_the_reactants_eV": {"covered": {"rev-vdW-DF2": 0.85, "r²SCAN+rVV10": 0.7, "optB88-vdW": 0.93, "RPBE": 1.05, "range": "0.35 eV, 40% of their mean size (0.23 eV without RPBE)"}, "clean": {"rev-vdW-DF2": 0.97, "r²SCAN+rVV10": 1.03, "optB88-vdW": 0.99, "RPBE": 1.3}}, "top_above_the_free_molecule_eV": {"covered": {"rev-vdW-DF2": -0.84, "r²SCAN+rVV10": -0.94, "optB88-vdW": -0.95, "RPBE": 0.49, "range": "1.44 eV, 179% of their mean size (0.11 eV without RPBE)", "signs": "differ, but only by RPBE's"}, "clean": {"rev-vdW-DF2": 0.43, "r²SCAN+rVV10": 0.44, "optB88-vdW": 0.36, "RPBE": 1.46}}, "rise_of_the_top_from_the_clean_face_eV": {"rev-vdW-DF2": -1.27, "r²SCAN+rVV10": -1.38, "optB88-vdW": -1.31, "RPBE": -0.98, "range": "0.40 eV, 32% of their mean size (0.11 eV without RPBE)", "signs": "agree"}, "rates": {"about": "By transition-state theory, at kT/h over the highest in free energy of the top and the two sides, with no tunnelling, diffusion or count of equivalent paths. Where two fragments meet, a constant is per site, and is to be multiplied by both coverages. The adsorbate's atoms vibrate harmonically on a rigid slab, with imaginary modes and those under 50 cm⁻¹ raised to that, which understates the entropy of what is loosely bound. They leave out the layer's own vibrations and the entropy of its arrangements. The products apart have no energy here, so no rise to them is counted.", "°C": [200, 300, 400], "forward": {"rev-vdW-DF2_zero_point_change_to_the_top_eV": -0.12, "rev-vdW-DF2_prefactor_over_the_top_at_300_°C_per_s": "3.0e+12", "log10_rate_constant_per_s": {"rev-vdW-DF2": [4.6, 6.0, 7.0], "r²SCAN+rVV10": [6.2, 7.4, 8.2], "optB88-vdW": [3.8, 5.3, 6.4], "RPBE": [2.6, 4.4, 5.6], "range": [3.6, 3.0, 2.6], "range_without_RPBE": [2.4, 2.1, 1.8]}}, "from_the_gas": {"about": "Of an ideal gas that is trapped at every collision, and then either leaves or takes this step, on 15 sites a nm². It assumes a free way to where the path begins, which may be a ready hole in the layer, so the real chance may be orders of magnitude lower.", "collisions_per_site_and_s_at_10_Pa": [5300.0, 4800.0, 4500.0], "log10_chance_per_collision_if_the_way_in_is_free": {"rev-vdW-DF2": [0.0, 0.0, 0.0], "r²SCAN+rVV10": [0.0, 0.0, 0.0], "optB88-vdW": [0.0, 0.0, 0.0], "RPBE": [-8.8, -7.8, -7.2], "range": [8.8, 7.8, 7.2], "range_without_RPBE": [0.0, 0.0, 0.0]}}}, "in_rev-vdW-DF2": {"apart": {"RuCp2*": "C to 1 Al", "H*": "H to 1 Ru"}, "along_the_path": {"before": {"eV_against_the_top_on_the_structures_mesh": -0.23, "parting_C18–H19_Å": 1.12, "bonded": "C to 1 Al"}, "top": {"eV_against_the_top_on_the_structures_mesh": 0.0, "parting_C18–H19_Å": 1.71, "bonded": "C to 1 Al"}, "after": {"eV_against_the_top_on_the_structures_mesh": -0.16, "parting_C18–H19_Å": 2.35, "bonded": "C to 1 Al; H to 1 Al"}}, "at_the_top": {"bonds_to_the_slab_Å": {"C18–Al(s)": [2.05]}, "own_bonds_Å": {"Ru1–C2": 2.21, "Ru1–C4": 2.22, "C2–C4": 1.42, "Ru1–C6": 2.21, "C4–C6": 1.43, "Ru1–C8": 2.23, "C6–C8": 1.43, "Ru1–C10": 2.22, "C2–C10": 1.45, "C8–C10": 1.42, "Ru1–C12": 2.2, "Ru1–C14": 2.19, "C12–C14": 1.43, "Ru1–C16": 2.17, "C14–C16": 1.42, "Ru1–C18": 2.24, "C16–C18": 1.46, "Ru1–H19": 1.64, "Ru1–C20": 2.21, "C12–C20": 1.42, "C18–C20": 1.46}, "bader_charge_e": -0.0, "bader_charges_e": {"Ru1": 0.68, "C2": -0.1, "C4": -0.09, "C6": -0.11, "C8": -0.09, "C10": -0.1, "C12": -0.08, "C14": -0.09, "C16": -0.12, "C18": -0.54, "C20": -0.08}, "work_function_eV": {"the_layer_alone": 5.49, "with_it": 3.64}, "wavenumbers_cm-1": "316i 23i 27 44 58 81 119 144 201 234 345 379 392 396 406 458 493 565 587 592 626 804 807 813 824 832 837 840 848 868 879 908 913 931 983 1003 1011 1024 1046 1047 1056 1106 1109 1146 1249 1268 1345 1351 1353 1382 1385 1398 1421 1842 3053 3098 3105 3125 3136 3136 3147 3150 3155", "to_the_nearest_spectators_Å": ["H3–H(l) 1.93", "H21–H(l) 2.04", "H11–H(l) 2.12"], "structure_Å": "Ru1 0.00 0.00 3.66; C2 0.27 2.19 3.85; H3 -0.24 2.90 3.20; C4 -0.21 1.68 5.09; H5 -1.15 1.94 5.56; C6 0.77 0.75 5.59; H7 0.68 0.17 6.50; C8 1.86 0.70 4.67; H9 2.76 0.09 4.76; C10 1.56 1.58 3.59; H11 2.21 1.81 2.75; C12 -1.52 -1.51 4.18; H13 -2.08 -1.50 5.11; C14 -0.26 -2.16 3.96; H15 0.31 -2.74 4.68; C16 0.12 -1.90 2.61; H17 1.06 -2.24 2.17; C18 -0.91 -1.11 1.94; H19 -0.11 0.40 2.07; C20 -1.91 -0.87 2.97; H21 -2.81 -0.28 2.82; Al(s) -1.06 -0.92 -0.10; H(l) -1.10 3.28 1.52; H(l) -3.23 1.24 1.53; H(l) 3.13 3.31 1.56"}}, "notes": ["RuCp2* is bound differently on the clean face (no bond to the slab), so the two faces' values are of unlike states."], "doubts": ["The barrier to getting through the layer from the gas has no estimate here, and may be what limits this step."], "run_times": ["a search for a fragment's layers with the learned potential PET-MAD (164 atoms): 2,407 s on 16 vCPUs (Intel Xeon).", "anneals by molecular dynamics, and relaxations with a learned potential, and not DFT (152 atoms): 103 s on one shared H100.", "relaxations with a learned potential, and not DFT (152 atoms): 1 s on one shared H100.", "rev-vdW-DF2 relaxation of a slab in our DFT code, 4 runs (152 atoms): 57 to 400 s each on 16 vCPUs (AMD EPYC, Intel Xeon).", "rev-vdW-DF2 single point on a slab in our DFT code, with a search for lower electronic states, 3 runs (152 atoms): 43 to 366 s each on 16 vCPUs (AMD EPYC, Intel Xeon).", "a search for a fragment's poses with the learned potential PET-MAD (147 atoms): 1,067 s on 16 vCPUs (AMD EPYC).", "a search for a step's saddles with the learned potential PET-MAD, 2 runs (147 to 173 atoms): 2,346 to 3,421 s each on 16 vCPUs (AMD EPYC).", "a search for a fragment's poses among spectators with the learned potential PET-MAD (173 atoms): 867 s on 16 vCPUs (AMD EPYC).", "rev-vdW-DF2 search for a saddle and its ends in our DFT code, with the learned potential PET-MAD choosing the steps (173 atoms): 2,134 s on 16 vCPUs (AMD EPYC).", "r²SCAN+rVV10 single point on a slab in our DFT code, with a search for lower electronic states, 2 runs (152 to 173 atoms): 619 to 797 s each on 16 vCPUs (Intel Xeon).", "optB88-vdW single point on a slab in our DFT code, with a search for lower electronic states, 2 runs (152 to 173 atoms): 168 to 170 s each on 16 vCPUs (Intel Xeon).", "RPBE single point on a slab in our DFT code, with a search for lower electronic states, 2 runs (152 to 173 atoms): 95 to 102 s each on 16 vCPUs (AMD EPYC, Intel Xeon).", "a run of our DFT code that needed more memory (173 atoms): 426 s on 16 vCPUs (AMD EPYC).", "rev-vdW-DF2 single point on a slab in our DFT code, with a search for lower electronic states (173 atoms): 287 s on 32 vCPUs (AMD EPYC).", "rev-vdW-DF2 force constants of an adsorbate by finite differences in our DFT code, 4 runs (173 atoms): 847 to 2,483 s each on 16 vCPUs (AMD EPYC, Intel Xeon)."]}